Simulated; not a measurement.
{"formula": "K2SeBr6", "space_group": "Fm-3m", "property": "Bader charges", "method": {"name": "r²SCAN+rVV10, with Bader's analysis of the density", "program": "our DFT code", "known_error": "In our tests on over 100 crystals, our DFT code's and VASP's mean charges of an element differed by 0.01 e in the median, and by about 0.3 e at most, in perchlorates, where our DFT code's match a calculation with all the electrons."}, "notes": ["A Bader charge is not an oxidation state: in a salt it's usually smaller, and in an alloy it also counts how the atoms share the space.", "Our own script averages the atoms' charges, and gives any maximum of the density on a bond between two like atoms of a non-metal or metalloid to those atoms.", "The remaining notes are on the crystal's structure and ground state.", "A real form can lie above another if it is made at high pressure or temperature. DFT can also misrank two forms, as r²SCAN puts rutile above anatase, and hcp Co above bcc.", "The gap of a halide in r²SCAN+rVV10 is typically 25 to 35% too narrow, by our tests."], "values": {"mean_charges_e": {"K": 0.88, "Se": 0.87, "Br": -0.44}, "mean_basin_volumes_Å3": {"K": 23.1, "Se": 15.4, "Br": 36.0}}, "structure": {"cell": {"a": 10.357}, "sites": [["K", "8c", 0.25, 0.25, 0.25], ["Se", "4a", 0, 0, 0], ["Br", "24e", 0.2482, 0, 0]], "relaxed_in": "r²SCAN+rVV10", "starting_structure": "a measured one from the Crystallography Open Database"}, "ground_state": {"method": "r²SCAN+rVV10", "program": "our DFT code", "energy_above_hull_meV_per_atom": 8, "magnetic_order": "none"}, "notes_on_the_results": {"notes": ["The remaining notes are on the crystal's structure and ground state.", "The crystal lies 8 meV per atom above another structure of this formula, one built by analogy with a form of K₂TeBr₆, in space group P2_1/c."]}, "run_times": {"this_property": ["Our DFT code, r²SCAN+rVV10 single point with Bader charges (9 atoms, 5×5×5 k-mesh): 11 s on 4 vCPUs (AMD EPYC)."]}}